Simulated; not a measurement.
{"series": "recombinative desorption, as the site changes (reaction: Br* + H* → HBr(g); crystal: Si; face: (001)-2×1 with rebonded SB steps; cover of the other sites: none; site's atoms: Ge and Ge)", "what_changes": "the site", "about": "These values are gathered from the members' own records, and the series may have further members that aren't given here. A pair of members is compared in the methods that have both. The methods disagree on it if two put it in opposite orders, each by more than any stated margin, and it's otherwise too close to tell if one is within that margin. Signs are counted likewise. A percentage is null where the mean size is within the margin. Agreement between methods doesn't show that they're right.", "quantities": [{"quantity": "the largest rise on the whole way from the reactants to the products, any desorption included, in eV", "methods_and_checks": ["Plane-wave PAW DFT on slabs in the DFT code, with no zero-point terms. A learned potential proposed the structures, r²SCAN+rVV10 converged them, and any other method is a single point on those. This sort of step missed our check against measurements. Against 6 measured barriers to the desorption of H₂ from Si, Ge and diamond, and of HCl and HBr from Ge, with zero-point terms added and the lowest of our mechanisms for each, r²SCAN+rVV10 was off by 0.33 eV on average (15% of their mean size), and too high in 4. On the same structures the error was 0.34 eV (15%) in HSE06-D3(BJ), 0.43 eV (19%) in rev-vdW-DF2, 0.49 eV (21%) in RPBE. Of 8 differences over 0.3 eV between those cases, r²SCAN+rVV10 had the right sign in 8, and was off by 0.63 eV (39%) on average. Most of the references rest on desorption peaks with an assumed prefactor, and are uncertain by about 15%. The largest misses, on diamond, are each for one mechanism. RPBE has no dispersion term, so can put a state that dispersion binds, as it does a large adsorbed molecule, far too high. The methods' agreement is therefore also counted without it."], "members": [{"member": "at the two atoms of the upper terrace's last dimer (Ge–Br and Ge–H)", "note": "No saddle was found. Its own record lists a doubt.", "r²SCAN+rVV10": 2.12, "HSE06-D3(BJ)": 2.1, "rev-vdW-DF2": 1.78, "RPBE": 1.48}, {"member": "at two neighbouring rebonded atoms at a step's foot (Ge–Br and Ge–H)", "note": "No saddle was found. Its own record lists a doubt.", "r²SCAN+rVV10": 2.31, "HSE06-D3(BJ)": 2.31, "rev-vdW-DF2": 1.97, "RPBE": 1.63}], "agreement": {"margin": 0.03, "all methods but RPBE": {"on_each_member's_sign": {"agree": 2, "disagree": 0}, "on_each_pair's_order": {"agree": 1, "disagree": 0}}, "all methods": {"on_each_member's_sign": {"agree": 2, "disagree": 0}, "on_each_pair's_order": {"agree": 1, "disagree": 0}}, "HSE06-D3(BJ) against r²SCAN+rVV10": {"on_each_member's_sign": {"agree": 2, "disagree": 0}, "on_each_pair's_order": {"agree": 1, "disagree": 0}, "mean_difference": -0.01, "mean_absolute_difference_as_percent_of_the_mean_size": 0.5, "mean_absolute_difference_in_changes_between_members_as_percent_of_their_mean_size": 10.5}, "rev-vdW-DF2 against r²SCAN+rVV10": {"on_each_member's_sign": {"agree": 2, "disagree": 0}, "on_each_pair's_order": {"agree": 1, "disagree": 0}, "mean_difference": -0.34, "mean_absolute_difference_as_percent_of_the_mean_size": 15.3, "mean_absolute_difference_in_changes_between_members_as_percent_of_their_mean_size": 0.0}, "RPBE against r²SCAN+rVV10": {"on_each_member's_sign": {"agree": 2, "disagree": 0}, "on_each_pair's_order": {"agree": 1, "disagree": 0}, "mean_difference": -0.66, "mean_absolute_difference_as_percent_of_the_mean_size": 29.8, "mean_absolute_difference_in_changes_between_members_as_percent_of_their_mean_size": 21.1}}}, {"quantity": "the reaction energy, in eV", "methods_and_checks": ["Plane-wave PAW DFT on slabs in the DFT code, with no zero-point terms. A learned potential proposed the structures, r²SCAN+rVV10 converged them, and any other method is a single point on those. This sort of step missed our check against measurements. Against 6 measured barriers to the desorption of H₂ from Si, Ge and diamond, and of HCl and HBr from Ge, with zero-point terms added and the lowest of our mechanisms for each, r²SCAN+rVV10 was off by 0.33 eV on average (15% of their mean size), and too high in 4. On the same structures the error was 0.34 eV (15%) in HSE06-D3(BJ), 0.43 eV (19%) in rev-vdW-DF2, 0.49 eV (21%) in RPBE. Of 8 differences over 0.3 eV between those cases, r²SCAN+rVV10 had the right sign in 8, and was off by 0.63 eV (39%) on average. Most of the references rest on desorption peaks with an assumed prefactor, and are uncertain by about 15%. The largest misses, on diamond, are each for one mechanism. RPBE has no dispersion term, so can put a state that dispersion binds, as it does a large adsorbed molecule, far too high. The methods' agreement is therefore also counted without it."], "members": [{"member": "at the two atoms of the upper terrace's last dimer (Ge–Br and Ge–H)", "note": "Its own record lists a doubt.", "r²SCAN+rVV10": 2.12, "HSE06-D3(BJ)": 2.1, "rev-vdW-DF2": 1.78, "RPBE": 1.48}, {"member": "at two neighbouring rebonded atoms at a step's foot (Ge–Br and Ge–H)", "note": "Its own record lists a doubt.", "r²SCAN+rVV10": 2.31, "HSE06-D3(BJ)": 2.31, "rev-vdW-DF2": 1.97, "RPBE": 1.63}], "agreement": {"margin": 0.03, "all methods but RPBE": {"on_each_member's_sign": {"agree": 2, "disagree": 0}, "on_each_pair's_order": {"agree": 1, "disagree": 0}}, "all methods": {"on_each_member's_sign": {"agree": 2, "disagree": 0}, "on_each_pair's_order": {"agree": 1, "disagree": 0}}, "HSE06-D3(BJ) against r²SCAN+rVV10": {"on_each_member's_sign": {"agree": 2, "disagree": 0}, "on_each_pair's_order": {"agree": 1, "disagree": 0}, "mean_difference": -0.01, "mean_absolute_difference_as_percent_of_the_mean_size": 0.5, "mean_absolute_difference_in_changes_between_members_as_percent_of_their_mean_size": 10.5}, "rev-vdW-DF2 against r²SCAN+rVV10": {"on_each_member's_sign": {"agree": 2, "disagree": 0}, "on_each_pair's_order": {"agree": 1, "disagree": 0}, "mean_difference": -0.34, "mean_absolute_difference_as_percent_of_the_mean_size": 15.3, "mean_absolute_difference_in_changes_between_members_as_percent_of_their_mean_size": 0.0}, "RPBE against r²SCAN+rVV10": {"on_each_member's_sign": {"agree": 2, "disagree": 0}, "on_each_pair's_order": {"agree": 1, "disagree": 0}, "mean_difference": -0.66, "mean_absolute_difference_as_percent_of_the_mean_size": 29.8, "mean_absolute_difference_in_changes_between_members_as_percent_of_their_mean_size": 21.1}}}]}